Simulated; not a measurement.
{"formula": "SrVSi2O6", "space_group": "C2/c", "property": "relaxed structure and formation energy", "method": {"name": "r²SCAN+U (U = 1 eV on V)", "program": "dft", "known_error": "On oxides and halides with a U in our tests, it missed measured formation enthalpies by 0.03 eV per atom and volumes by 1% on average. Its competing phases and elements may have used any of our builds. Put on one zero, their energies agreed within 0.13 meV per atom in nine of ten, but about one magnetic run in fifty ended in another state."}, "notes": ["A learned potential took the relaxation's first steps, and DFT finished it. No distortion of lower symmetry was looked for, except any that an order of spins or orbitals brings, so the crystal may be unstable against one.", "The hull is built from a list of measured and predicted phases of these elements, in the same method. Most of those were relaxed by a learned potential and then loosely by DFT, which in a few left the potential's cell as it was.", "The energies of the metals with a U, and of O₂, F₂ and Cl₂, each have a shift that is fitted to measured formation enthalpies.", "A label such as O1 counts that element's sites, in the structure's order.", "The formation energy is relative to fcc Sr (ferromagnetic in r²SCAN, unlike the real metal; the moments lower that metal by about 8 meV per Sr atom), V's fitted energy, diamond Si and O₂'s fitted energy.", "Our list of phases has no other structure of this formula, so none was compared.", "In our tests on oxides, the gap in r²SCAN with a U missed measured ones by 0.5 eV on average, and was about as often too wide as too narrow.", "r²SCAN+U can choose the wrong magnetic order, or give one to a crystal that really has none."], "values": {"formation_energy_eV_per_atom": -3.064, "energy_above_hull_meV_per_atom": 0, "band_gap_eV": 2.63, "gap_is_direct": true, "least_direct_gap_eV": 2.63, "density_g_per_cm3": 4.07, "volume_Å3_per_atom": 11.85, "magnetic_order": "antiferromagnetic", "kind_of_order_is_decided_in_this_method": true, "net_moment_μB_per_formula_unit": 0.0, "dimensions_of_bonding": 3, "is_polar": false, "nearest_neighbours_Å": {"Si–O": 1.59, "V–O": 2.15, "Sr–O": 2.5}, "neighbours": {"Sr": "8 O at 2.50 to 2.75 Å", "V": "6 O (2 at 2.15 and 4 at 2.16 Å) [VO₆ octahedron, angles 82 to 99°]", "Si": "4 O at 1.59 to 1.69 Å [SiO₄ tetrahedron, angles 104 to 118°]", "O1": "1 Si at 1.60 Å, 2 V at 2.15 and 2.16 Å and 1 Sr at 2.50 Å", "O2": "1 Si at 1.59 Å, 1 V at 2.16 Å (Si–O–V 151°) and 1 Sr at 2.51 Å", "O3": "2 Si at 1.67 and 1.69 Å (137° apart) and 2 Sr at 2.69 and 2.75 Å"}, "shortest_distances_of_other_pairs_Å": {"Si–Si": 3.13, "V–V": 3.14, "Sr–Si": 3.25, "Sr–V": 3.28, "V–Si": 3.29}, "lowest_mixture_of_other_formulas": [{"formula": "SrSiO3", "space_group": "C2/c", "share_of_atoms": 0.5, "formation_energy_eV_per_atom": -3.359, "structure_is_from": "the Materials Project"}, {"formula": "V2SiO4", "space_group": "Fd-3m", "share_of_atoms": 0.35, "formation_energy_eV_per_atom": -2.609, "structure_is_from": "the Materials Project"}, {"formula": "SiO2", "space_group": "P3_221", "share_of_atoms": 0.15, "formation_energy_eV_per_atom": -3.12, "structure_is_from": "the Materials Project"}], "energy_above_that_mixture_meV_per_atom": -3}, "structure": {"cell": {"a": 9.975, "b": 9.307, "c": 5.26, "beta": 103.8}, "sites": [["Sr", "4e", 0, 0.1969, 0.25], ["V", "4e", 0, 0.592, 0.25], ["Si", "8f", 0.2149, 0.0908, 0.782], ["O", "8f", 0.1196, 0.4176, 0.1471], ["O", "8f", 0.1437, 0.2424, 0.7042], ["O", "8f", 0.1536, 0.0156, 0.0197]], "relaxed_in": "r²SCAN+U (U = 1 eV on V)", "before_relaxation": {"source": "a guess, made by putting other elements into another crystal's structure, and relaxing or resizing it with learned potentials", "space_group": "C2/c", "cell": {"a": 9.963, "b": 9.304, "c": 5.256, "beta": 104.07}, "sites": [["Sr", "4e", 0, 0.1979, 0.25], ["V", "4e", 0, 0.5939, 0.25], ["Si", "8f", 0.2155, 0.0901, 0.782], ["O", "8f", 0.1186, 0.4197, 0.1463], ["O", "8f", 0.1451, 0.2427, 0.7063], ["O", "8f", 0.1538, 0.0145, 0.0177]]}}, "notes_on_the_results": {"notes": ["Through its 8 O, Sr shares edges with 2 Sr, 3 V and 4 Si, and corners with 4 Si. Through its 6 O, V shares edges with 3 Sr and 2 V, and corners with 6 Si. Through its 4 O, Si shares edges with 2 Sr, and corners with 2 Sr, 3 V and 2 Si (Si–O–Si 137°).", "The relaxed crystal is itself among the listed phases, one built by analogy with a form of LiVSi₂O₆.", "Occupations of the d shells' natural orbitals, out of 1 for each spin, with U = 1 eV on V: V, majority 0.99, 0.98 × 2, 0.14, 0.13 and minority 0.12, 0.11, 0.04 × 2, 0.03.", "The band gap is direct, at Γ. The valence bands are as high at the zone-boundary point k = (0, 0, 0.5), to within 0.01 eV. Here k is in the reciprocal axes of the conventional cell."]}, "run_times": {"relaxation_and_ground_state": ["The learned potential PET-OMat, first guess at the structure, which DFT may not use (20 atoms): 13 s on 4 vCPUs (AMD EPYC).", "r²SCAN+U single point, 7 runs (20 atoms): from 9 s (40 k-points, light settings) to 18 s (40 k-points, spin-polarised, light settings) on 4 vCPUs (AMD EPYC), summing to 1.7 min.", "r²SCAN+U single point, 10 runs (spin-polarised): from 9 s (40 atoms, 20 k-points, light settings) to 27 s (20 atoms, 180 k-points) on 16 vCPUs (AMD EPYC), summing to 2.3 min.", "r²SCAN+U relaxation, 2 runs (20 atoms, 40 k-points, spin-polarised, 6 steps): 16 to 21 s each on 16 vCPUs (AMD EPYC).", "r²SCAN+U single point with band energies, 2 runs (20 atoms, 180 k-points, spin-polarised): 30 s (bands at 20 k-points) and 39 s (bands at 97 k-points) on 16 vCPUs (AMD EPYC).", "Together these used 72 vCPU-minutes."]}}